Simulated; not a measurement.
{"formula": "Ca2VO4Cl", "space_group": "Pbcm", "property": "spin–orbit splittings at the band edges", "method": {"name": "r²SCAN with spin–orbit coupling", "program": "dft", "known_error": "In our tests on 11 semiconductors with no atom heavier than tellurium, r²SCAN's split-off energies were typically 5% under the measured ones (in Carrier and Wei, arXiv:cond-mat/0403409), while its gaps are usually too narrow, and its spin splittings have had only one test against measurement (Sakano et al., arXiv:1205.3005)."}, "notes": ["The bands, and so the gap, were made self-consistent with spin–orbit coupling, with no atom moved.", "The crystal has an inversion, which with time reversal keeps every level twofold, so no band's spins are split.", "Coordinates of k are in the reciprocal axes of the conventional cell.", "The remaining notes are on the crystal's structure and ground state.", "In our tests on thirteen oxides of pentavalent V, the gap in r²SCAN was from 13% narrower than the measured one to 30% wider, and more often wider."], "structure": {"cell": {"a": 6.291, "b": 7.13, "c": 11.036}, "sites": [["Ca", "4c", 0.1207, 0.25, 0], ["Ca", "4d", 0.3603, 0.528, 0.25], ["V", "4c", 0.6258, 0.25, 0], ["O", "8e", 0.2107, 0.5651, 0.0286], ["O", "8e", 0.464, 0.231, 0.624], ["Cl", "4d", 0.0146, 0.808, 0.25]], "relaxed_in": "r²SCAN", "starting_structure": "a measured one from the Crystallography Open Database"}, "values": {"r²SCAN_gap_without_the_coupling_eV": 3.85, "r²SCAN_gap_with_the_coupling_eV": 3.85, "valence_top_at": "zone-boundary point k = (0.5, 0, 0)", "conduction_bottom_at": "zone-boundary point k = (0.5, 0, 0)", "valence_spin_splitting_meV": 0, "valence_spin_splitting_coefficient_α_eV_Å": 0, "conduction_spin_splitting_meV": 0, "conduction_spin_splitting_coefficient_α_eV_Å": 0}, "ground_state": {"method": "r²SCAN", "program": "dft", "energy_above_hull_meV_per_atom": 0, "magnetic_order": "none"}, "notes_on_the_results": {"notes": ["Without the coupling, neither edge is a threefold level that lies clear of the other bands, so no split-off energy is given."]}, "run_times": {"this_property": ["r²SCAN+SOC single point with band energies (32 atoms, 24 k-points, with a search for the band edges over many further k-points): 34 s on 16 vCPUs (AMD EPYC)."]}}